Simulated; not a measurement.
{"formula": "TiW5", "space_group": "Cmmm", "property": "surface energy and work function", "of": {"face": "(1 1 0)", "terminations": ["Ti, with W at 0.68 Å beneath it as cut", "W, with W at 0.66 Å, W at 1.34 Å, W at 2.03 Å and W at 2.69 Å beneath it as cut"]}, "method": {"name": "r²SCAN on a slab", "program": "dft", "known_error": "In our r²SCAN tests, work functions were 0.2 eV too low on average and up to 0.7 (37 faces of 16 crystals), and five elements' mean surface energies within 21% of measurement; compounds' are untested."}, "notes": ["The surface stress is rough: in our test on one face of a metal, it went from 0.8 to 1.9 N/m with the mesh and the thickness.", "The cut breaks 38.4 W–W (2.70 to 3.18 Å) and 29.9 Ti–W (2.74 to 3.16 Å) bonds per nm², for the two new faces together.", "The slab's two sides differ, so its energy and stress are their means, and any pair of numbers is in the order of the terminations.", "The slab is bare and stoichiometric. A learned potential (PET-OMat) chose its cut and starting positions, from which r²SCAN relaxed it, with its middle held. A reconstruction may have been missed, and no other thickness was tried.", "The values leave out spin–orbit coupling."], "caution": "The crystal's structure or ground state is in some doubt; see the notes after the results.", "structure": {"cell": {"a": 4.466, "b": 9.499, "c": 4.468}, "sites": [["Ti", "2a", 0, 0, 0], ["W", "2c", 0.5, 0, 0.5], ["W", "4i", 0, 0.3303, 0], ["W", "4j", 0, 0.1674, 0.5]], "relaxed_in": "r²SCAN", "starting_structure": "a guess, made by putting other elements into another crystal's structure, and relaxing or resizing it with learned potentials", "slab": {"atoms": 24, "thickness_A": 16.2, "surface_cell": {"a": 4.47, "b": 5.25, "gamma": 90.0}}}, "values": {"mean_surface_energy_J_per_m2": 3.56, "work_function_eV": [3.61, 4.26], "mean_tensile_surface_stress_averaged_over_directions_N_per_m": 2.9, "outer_atoms_move_out_from_slab_middle_A": [{"Ti": -0.15}, {"W": -0.23}]}, "ground_state": {"method": "r²SCAN", "program": "dft", "energy_above_hull_meV_per_atom": 0, "magnetic_order": "none"}, "notes_on_the_results": {"notes": ["Another cut of this face gives 3.57 J/m².", "The remaining notes are on the crystal's structure and ground state.", "Learned potentials relaxed some other structures of this formula and put them higher, and DFT didn't calculate them, so one may still be lower."]}, "run_times": {"this_property": ["The learned potential PET-OMat, first guess at the structure, which DFT may not use (6 atoms): 12 s on 4 vCPUs (AMD EPYC).", "The learned potential PET-OMat, screening and relaxations of candidate slabs, 4 runs (at most 112 atoms): from 23 s (1 face) to 1.9 min (14 faces) on 16 vCPUs, summing to 3.1 min.", "r²SCAN relaxation in a fixed cell, 4 runs (cell with vacuum): from 27 s (24 atoms, 81 k-points, 6 steps) to 1.8 min (48 atoms, 36 k-points, 5 steps) on 16 vCPUs, summing to 3.6 min.", "r²SCAN single point, 8 runs: from 11 s (6 atoms, 2,535 k-points) to 2.0 min (48 atoms, 78 k-points, cell with vacuum) on 16 vCPUs (Intel Xeon), summing to 6.8 min.", "Together these used 3.6 vCPU-hours.", "These runs were for 4 cuts of its faces together."]}}